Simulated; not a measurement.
{"formula": "Ba6Te3SeS2", "space_group": "C2/m", "property": "point defect", "of": {"defect": "K on Ba's site", "site": ["Ba", "8j", 0.246, 0.3306, 0.73]}, "method": {"name": "HSE06 supercell at one k-point, with the atoms held where r²SCAN+rVV10 left them after a search in PBEsol, and corrected for its size", "program": "VASP 6.6.1, with our DFT code for the band gap and the permittivities, and pydefect 0.10.1 for the correction", "known_error": "Only two deep acceptors' levels were checked, which were 0.06 and 0.13 eV deeper than measured; it binds localised holes less deeply than our study in r²SCAN, by up to 2 eV in the widest gaps."}, "notes": ["Charges from +1 to −1 were calculated, in a supercell of 48 atoms whose images lie 12.6 Å apart. There, at one mean-value k-point, away from Γ, VASP relaxed eleven defect structures with PBEsol, and then, with r²SCAN+rVV10, the best at each charge that the defect held. A relaxation stops, often at its first step in the second functional, once it is predicted to gain under 4 meV more in the first or 8 meV in the second, and that gain is counted. One that runs out of steps may have up to 50 meV left. The size correction (after Kumagai and Oba) uses a static permittivity of 12.1 to 12.3 by axis. Of two sites it is on the one that is lowest at a charge of −1, by 0.01 eV in PBEsol. Its other charges were started only there, and on another site its levels may differ.", "Only the nearest neighbours are listed, so longer bonds may be left out.", "The remaining notes are on the crystal's structure and ground state.", "The gap in r²SCAN+rVV10 is typically 20 to 30% too narrow, by our tests.", "With spin–orbit coupling a gap in r²SCAN+rVV10 is usually too narrow, so it needn't be nearer the real one than the gap without."], "caution": "Some of these results are doubtful; see the notes after them.", "structure": {"cell": {"a": 8.233, "b": 14.259, "c": 8.277, "beta": 109.37}, "sites": [["Ba", "4i", 0.2376, 0, 0.729], ["Ba", "8j", 0.246, 0.3306, 0.73], ["Te", "2a", 0, 0, 0], ["Te", "4g", 0, 0.3351, 0], ["Se", "2d", 0, 0.5, 0.5], ["S", "4h", 0, 0.167, 0.5]], "relaxed_in": "r²SCAN+rVV10", "starting_structure": "a calculated one from the Alexandria database"}, "values": {"host_band_gap_eV": 2.35, "stable_charges": [0, -1], "further_charges_may_be_stable": true, "transition_levels": [{"charges": "0/-1", "above_valence_band_eV": null, "below_conduction_band_eV": null}]}, "ground_state": {"method": "r²SCAN+rVV10", "program": "our DFT code", "energy_above_hull_meV_per_atom": 26, "magnetic_order": "none"}, "notes_on_the_results": {"notes": ["VASP then ran HSE06 on two of the defect's structures and on the perfect cell, with the atoms held. Those are the states that were stable in r²SCAN or might become so, and the hybrid hasn't tested any other charge. The valence-band top is the perfect cell's highest level, moved by r²SCAN's step from its k-point to the true top, and the gap of 2.3 eV is HSE06's by our DFT code. These values leave out spin–orbit coupling, which narrows the ground state's gap by 0.23 eV.", "As the Fermi level rises through the gap, the defect's charge goes from 0 to −1. (0/−1) isn't settled: at a charge of 0, the study in r²SCAN, with self-interaction taken out, traps its hole, and the hybrid binds it less than that study does, and by under 0.6 eV if at all, on a structure from that study. It isn't known whether the defect can turn positive.", "Counting from the valence-band top, the study from r²SCAN+rVV10's energies, in the same gap, has (0/−1) at 0.42 eV. That study's energy at a charge of 0 isn't plain r²SCAN's, whose self-interaction tends to spread a carrier. The trapped hole's energy is taken from its orbital, as calculated in the same structure without that carrier.", "At a charge of −1, it has 1 Se at 3.38 Å, 2 S at 3.39 Å and 3 Te at 3.46 to 3.50 Å, where Ba had 2 S at 3.26 Å, 1 Se at 3.32 Å and 3 Te at 3.44 to 3.48 Å.", "With self-interaction taken out, the study in r²SCAN traps a hole 0.42 eV from the valence-band top, at a charge of 0. Methods can differ by half an eV or more on such a carrier, even on one structure.", "These further numbers aren't settled. A state at a charge of 0 isn't counted, since a carrier is bound less than in r²SCAN with its self-interaction taken out. If it is counted, then by HSE06's own states, at 0 and −1, (0/−1) lies 0.11 eV above the valence-band top. The energy of so spread a hole depends on the cell. At its one k-point, the perfect crystal's highest filled level lies 0.16 eV below the valence-band top, and the hole gains up to 0.07 eV by exchange with itself.", "No starting structure put a second hole into the first one's distortion, so a state with two may lie lower than any here, which would deepen its level or add one."]}, "run_times": {"this_property": ["Our DFT code, r²SCAN single point, 2 runs (12 atoms): 15 s (3×3×3 k-mesh) and 36 s (100 k-points) on 4 vCPUs (AMD EPYC).", "Our DFT code, r²SCAN single point with band energies, 3 runs (12 atoms, 3×3×3 k-mesh): from 11 s (bands at 47 k-points) to 21 s (bands at 75 k-points) on 16 vCPUs (AMD EPYC), summing to 43 s.", "Our DFT code, HSE06 single point with band energies (12 atoms, 3×3×3 k-mesh, bands at 3 k-points): 3.8 min on 16 vCPUs (Intel Xeon).", "Our DFT code, r²SCAN single point with band energies (12 atoms, 36 k-points, bands at 4 k-points): 29 s on 4 vCPUs (Intel Xeon).", "Our DFT code, r²SCAN DFPT Γ-point phonons, permittivity and Born charges with their ground state (12 atoms, 32 k-points, further k-points of its own for the field's response): 98 s on 16 vCPUs (Intel Xeon).", "pydefect, finite-size charge corrections, 19 runs: 2 to 4 s each on 4 vCPUs, summing to 53 s.", "Its runs, timed or not, include those on the perfect crystal, and the semilocal search for the defect's structures."]}}